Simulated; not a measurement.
{"formula": "PrCuSi", "space_group": "P6_3/mmc", "property": "optical response and colour of a metal", "method": {"name": "r²SCAN", "program": "our DFT code", "known_error": "In our tests on 21 metals, its reflectance near 633 nm missed the measured one by 4 percentage points in the median, but by 19 to 28 in copper, TiN and AuAl₂, and in an earlier test by 38 in VN."}, "notes": ["The spectrum is that of independent particles, without local fields or spin–orbit coupling. The free electrons' damping isn't calculated, but taken as 0.1 eV. The transitions between bands are smeared by 0.1 eV, and their lifetimes, which would smooth peaks and dips, are left out.", "A reflectance is a flat surface's at normal incidence, and the colour is that of its mirror reflection in daylight. They and ε are means over polarisations. The film is free-standing and has that mean ε, and the sunlight is AM1.5G. The sphere is far smaller than the wavelength, and a value for a range is a mean over photon energy. The dip is the lowest clear local minimum from 390 to 750 nm, and its place is only rough.", "r²SCAN puts the filled d bands of Cu too high, so any transitions from them begin too low, in a true metal by some tenths of an eV. The 4f electrons of Pr are held in the core, so every transition from or to them is missing.", "The lowest plasmon is taken as the first energy at which ε₁ rises through zero with an ε₂ under 2, or under 5 if that zero is sharp. The strongest peak of energy loss can lie far higher. Over 8 eV ε₁ often grazes zero, so the plasmon can be many eV wide, and another zero could have counted. Its energy hasn't been tested against measurement.", "The remaining notes are on the crystal's structure and ground state.", "Pr is calculated as trivalent, with its 4f electrons held in the core, so their moment and levels are left out. Its PAW file is pslibrary's, regenerated with an added f projector that was set by agreement with VASP."], "caution": "The crystal's structure or ground state is in some doubt; see the notes after the results.", "structure": {"cell": {"a": 4.171, "c": 8.263}, "sites": [["Pr", "2a", 0, 0, 0], ["Cu", "2c", "1/3", "2/3", 0.25], ["Si", "2d", "1/3", "2/3", 0.75]], "relaxed_in": "r²SCAN", "starting_structure": "a measured one from the Crystallography Open Database"}, "values": {"unscreened_plasma_energy_of_free_electrons_eV": 2.92, "least_unscreened_plasma_energy_over_polarisations_eV": 1.61, "polarisation_of_plasmon_and_onset": "across c", "lowest_plasmon_eV": 14.06, "interband_onset_eV": null, "reflectance_percent": {"450 nm": 31, "550 nm": 31, "633 nm": 44, "650 nm": 47}, "permittivity_at_633_nm": {"ε1": -1.2, "ε2": 9.3}, "dip_in_reflectance": {"wavelength_nm": 490, "reflectance_percent": 28}, "interband_ε2": {"0.5 eV": 32, "0.75 eV": 29, "1 eV": 43, "1.25 eV": 30, "1.5 eV": 18, "2 eV": 8.8, "3 eV": 9.5, "5 eV": 10}, "plasmonic_quality_−ε1/ε2_at_633_nm": 0.13, "colour_CIELAB": {"L*": 64, "a*": 12, "b*": 4, "C*": 12}, "sunlight_absorbed_by_an_opaque_piece_percent": 50, "daylight_through_a_10_nm_film_percent": 50, "width_of_hyperbolic_range_eV": 0.0, "absorption_of_a_small_sphere_in_water_um2_per_um3": {"400 to 700 nm": 19, "700 to 1350 nm": 6.7}, "mean_interband_ε2_from_800_to_2500_nm": 31}, "ground_state": {"method": "r²SCAN", "program": "our DFT code", "energy_above_hull_meV_per_atom": 0, "magnetic_order_without_4f_moments": "none"}, "notes_on_the_results": {"notes": ["The free electrons' plasma energy is 2.92 eV (3.4 across c and 1.6 along c). The plasmon is given for light polarised across c, where the crystal conducts best. That polarisation's ε₁ first rises through zero at 0.87 eV, but with an ε₂ of 35 that is too damped to count as a plasmon. The lowest zero that is sharp, or has little loss, is the plasmon at 14.06 eV.", "Up to 8 eV, the mean ε₂ of the transitions between bands has local peaks of 45 at 1.0 eV and 12 at 3.8 eV. For light polarised across c, the ε₂ of the transitions between bands is already over 1 at 0.3 eV, the lowest energy that is looked at, so no onset is given. A clear window, in which it stays under 1 just above the plasmon, is looked for only where the plasmon lies under 5 eV.", "At 633 nm, depending on the polarisation, it reflects 42% across c and 49% along c, a contrast of 7 points.", "Between 0.5 and 5 eV, a small sphere of it in water absorbs with its most prominent peak at 2.04 eV, where its cross-section for each volume is 25 μm² per μm³ and ε is −0.68 + 6.2i for the polarisation that absorbs most. By 5 eV that cross-section has risen further, to 49. The sphere's plasmon needs ε₁ near −3.5 and a small ε₂.", "From 0.3 eV, the lowest energy that is looked at, to 0.87 eV, ε₁ is negative for one polarisation and positive for another, and that is the widest of several such stretches. But to count as hyperbolic it has to be larger in size than ε₂ in both, and no such range is 0.05 eV wide. Within that stretch it comes nearest at 0.33 eV, where ε is −42 + 60i across c and 13 + 18i along c.", "The remaining notes are on the crystal's structure and ground state.", "Learned potentials relaxed some other structures of this formula and put them higher, and DFT didn't calculate them, so one may still be lower."]}, "run_times": {"this_property": ["Our DFT code, r²SCAN single point with independent-particle optics (6 atoms, 726 k-points, 47 empty bands): 9.0 min on 4 vCPUs (AMD EPYC)."]}}